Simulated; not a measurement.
{"formula": "Hf3NiRh2Ga2Al", "space_group": "Amm2", "property": "relaxed structure and formation energy", "method": {"name": "r²SCAN", "program": "dft", "known_error": "On alloys and other crystals with few anions or none in our tests, it missed measured formation enthalpies by 0.05 eV per atom and volumes by 1.5% on average. Its competing phases and elements may have used any of our builds. Put on one zero, their energies agreed within 0.13 meV per atom in nine of ten, but about one magnetic run in fifty ended in another state."}, "notes": ["A learned potential took the relaxation's first steps, and DFT finished it. No distortion of lower symmetry was looked for, except any that an order of spins or orbitals brings, so the crystal may be unstable against one.", "The values with spin–orbit coupling rest on a further run, with no atom moved. All the others leave it out.", "The hull is built from a list of measured and predicted phases of these elements, in the same method. Most of those were relaxed by a learned potential and then loosely by DFT, which in a few left the potential's cell as it was.", "In our tests the cohesive energies of 22 transition metals missed by 0.4 eV per atom on average, and a compound carries its elements' errors in proportion.", "The states at the Fermi level are averaged over about 0.1 eV.", "A label such as Hf1 counts that element's sites, in the structure's order.", "Our list of phases has no other structure of this formula, so none was compared."], "values": {"formation_energy_eV_per_atom": -0.823, "energy_above_hull_meV_per_atom": 22, "cohesive_energy_eV_per_atom": 5.7, "band_gap_eV": 0.0, "states_at_fermi_level_per_eV_per_atom": 0.53, "unenhanced_sommerfeld_coefficient_mJ_per_K2_per_mol_of_atoms": 1.26, "density_g_per_cm3": 11.02, "volume_Å3_per_atom": 16.18, "magnetic_order": "none", "formation_energy_with_spin_orbit_eV_per_atom": -0.824, "band_gap_with_spin_orbit_eV": 0.0, "states_at_fermi_level_with_spin_orbit_per_eV_per_atom": 0.5, "dimensions_of_bonding": 3, "is_polar": true, "nearest_neighbours_Å": {"Ni–Al": 2.45, "Ni–Ga": 2.47, "Rh–Al": 2.69, "Hf–Rh": 2.73}, "neighbours": {"Hf1": "4 Rh at 2.74 Å, 1 Ni at 2.79 Å, 4 Ga at 2.98 Å, 2 Al at 3.01 Å and 2 Hf at 3.28 Å", "Hf2": "4 Rh (2 at 2.73 and 2 at 2.75 Å), 1 Ni at 2.86 Å, 4 Ga (2 at 2.96 and 2 at 2.97 Å), 2 Al at 3.00 Å and 2 Hf at 3.28 Å", "Ni": "2 Al at 2.45 Å, 4 Ga at 2.47 Å and 3 Hf (1 at 2.79 and 2 at 2.86 Å)", "Rh": "1 Al at 2.69 Å, 2 Ga at 2.71 and 2.72 Å, 6 Hf (2 at 2.73, 2 at 2.74 and 2 at 2.75 Å) and 2 Rh at 3.28 Å", "Ga": "2 Ni at 2.47 Å, 2 Rh at 2.71 and 2.72 Å and 6 Hf (2 at 2.96, 2 at 2.97 and 2 at 2.98 Å)", "Al": "2 Ni at 2.45 Å, 2 Rh at 2.69 Å and 6 Hf (4 at 3.00 and 2 at 3.01 Å)"}, "shortest_distances_of_other_pairs_Å": {"Ga–Al": 3.16, "Ga–Ga": 3.23, "Ni–Ni": 3.28, "Al–Al": 3.28}, "lowest_mixture_of_other_formulas": [{"formula": "Rh2HfAl", "space_group": "I4/mmm", "share_of_atoms": 0.444, "formation_energy_eV_per_atom": -1.094, "structure_is_from": "OQMD"}, {"formula": "HfNiGa", "space_group": "P-62m", "share_of_atoms": 0.333, "formation_energy_eV_per_atom": -0.672, "structure_is_from": "the Materials Project"}, {"formula": "HfGa", "space_group": "I4_1/amd", "share_of_atoms": 0.222, "formation_energy_eV_per_atom": -0.604, "structure_is_by_analogy": true}], "energy_above_that_mixture_meV_per_atom": 22}, "structure": {"cell": {"a": 3.281, "b": 12.449, "c": 7.132}, "sites": [["Hf", "2a", 0, 0, 0], ["Hf", "4d", 0, 0.1994, 0.4104], ["Ni", "2a", 0, 0, 0.6086], ["Rh", "4e", 0.5, 0.1647, 0.1104], ["Ga", "4e", 0.5, 0.1296, 0.7344], ["Al", "2b", 0.5, 0, 0.354]], "relaxed_in": "r²SCAN", "before_relaxation": {"source": "a calculated one from the Open Quantum Materials Database", "space_group": "Amm2", "cell": {"a": 3.374, "b": 12.376, "c": 7.104}, "sites": [["Hf", "2a", 0, 0, 0], ["Hf", "4d", 0, 0.2009, 0.4047], ["Ni", "2a", 0, 0, 0.6029], ["Rh", "4e", 0.5, 0.1646, 0.1068], ["Ga", "4e", 0.5, 0.1285, 0.7296], ["Al", "2b", 0.5, 0, 0.3518]]}}, "notes_on_the_results": {"notes": ["The formation energy is relative to hcp Hf, ferromagnetic fcc Ni, fcc Rh, α-Ga and fcc Al.", "The HfGa in the mixture lies 29 meV per atom below a measured form, which is in space group Pbcm (COD 1522450).", "No lower state came from starting with parallel or opposed spins."]}, "run_times": {"relaxation_and_ground_state": ["The learned potential PET-OMat, first guess at the structure, which DFT may not use (9 atoms): 7 s on 4 vCPUs (AMD EPYC).", "r²SCAN single point, 9 runs (9 atoms): from 17 s (210 k-points, light settings) to 39 s (210 k-points, spin-polarised, light settings) on 4 vCPUs (AMD EPYC), summing to 4.2 min.", "r²SCAN single point, 4 runs (18 atoms, spin-polarised, light settings): from 19 s to 26 s (both of those: 128 k-points) on 16 vCPUs (AMD EPYC), summing to 91 s.", "r²SCAN relaxation (9 atoms, 256 k-points, 5 steps): 14 s on 16 vCPUs (AMD EPYC).", "r²SCAN single point with band energies (9 atoms, 288 k-points, bands at 256 k-points): 23 s on 16 vCPUs (AMD EPYC).", "r²SCAN single point with density of states (9 atoms, 144 k-points, 1,152-point k-mesh for the density of states): 17 s on 16 vCPUs (Intel Xeon).", "r²SCAN+SOC single point with density of states (9 atoms, 144 k-points, 1,152-point k-mesh for the density of states): 40 s on 16 vCPUs (AMD EPYC).", "Together these used 66 vCPU-minutes."]}}